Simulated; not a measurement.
{"formula": "Na2CoSe2", "space_group": "Ibam", "property": "phonon spectrum", "method": {"name": "harmonic phonons by finite displacements in r²SCAN", "program": "The DFT code for the forces and phonopy 4.13 for the interpolation, with our own scripts for the force constants and sums", "known_error": "In our tests of r²SCAN on magnetic insulators, mostly with a U, the highest optical frequency at Γ, without any longitudinal shift, was typically 1% from the measured one and at worst 35% (17 crystals), and the entropy, which lacks the spins' part, up to 22% too low (4)."}, "notes": ["The force constants are from frozen waves at 5 distinct wavevectors, on a superlattice that is at least 11 Å across.", "The LO–TO splitting is from Born charges and ε∞ found by perturbation theory with PBEsol+U, on the crystal as relaxed in PBEsol+U, with a U of 3.32 eV on Co, so the longitudinal modes and the highest frequency are less sure than the rest.", "The optical frequencies at Γ are without the shift of the longitudinal modes.", "The sums over the modes are given whether or not the crystal survives to each temperature, and leave out anharmonicity, thermal expansion and the spins' part.", "An instability between the calculated wavevectors could be missed, as could a weak one to a uniform strain.", "The Debye temperature is that of a Debye spectrum with the same mean frequency, and can lie far from the usual one, which rests on the sound waves.", "The dispersion's lines are in the reciprocal axes of the conventional cell, and run from Γ up to the wave that doubles the primitive cell. A point with * is interpolated, which is least sure for the lowest branches, and can make a real mode imaginary. At ζ = 0 the longitudinal modes have their shift for that direction.", "Wavevectors q are in the reciprocal axes of the conventional cell. After ≡ comes the shortest equivalent one.", "The remaining notes are on the crystal's structure and ground state.", "r²SCAN can choose the wrong magnetic order, or give one to a crystal that really has none."], "caution": "The crystal's structure or ground state is in some doubt; see the notes after the results.", "structure": {"cell": {"a": 6.499, "b": 11.786, "c": 5.984}, "sites": [["Na", "8j", 0.1632, 0.3591, 0], ["Co", "4a", 0, 0, 0.25], ["Se", "8j", 0.2097, 0.1127, 0]], "relaxed_in": "r²SCAN", "starting_structure": "a calculated one from the Materials Project"}, "values": {"has_imaginary_modes": false, "highest_frequency_cm-1": 256, "optical_frequencies_at_gamma_cm-1": [73, 89, 91, 95, 97, 98, 100, 103, 106, 129, 131, 132, 136, 139, 144, 161, 163, 163, 166, 173, 189, 193, 198, 210, 229, 236, 247], "highest_longitudinal_frequency_at_gamma_cm-1": 248, "frequencies_at_zone_boundary_cm-1": {"q = (0, 0, 1) ≡ (0, 1, 0)": [33, 34, 49, 70, 81, 86, 90, 90, 98, 98, 105, 113, 126, 131, 139, 139, 143, 144, 160, 161, 164, 168, 172, 188, 196, 205, 211, 241, 243, 245], "q = (1/2, 1/2, 0)": [41, 41, 46, 63, 64, 78, 90, 95, 97, 97, 98, 103, 134, 134, 136, 144, 150, 153, 161, 164, 166, 169, 173, 187, 198, 209, 211, 231, 248, 256], "q = (0, 1/2, 1/2)": [48, 48, 67, 67, 80, 80, 85, 85, 106, 106, 113, 113, 119, 119, 138, 138, 147, 147, 157, 157, 167, 167, 179, 179, 200, 200, 232, 232, 244, 244], "q = (1/2, 0, 1/2)": [50, 50, 57, 57, 65, 65, 81, 81, 100, 100, 112, 112, 118, 118, 147, 147, 154, 154, 155, 155, 169, 169, 185, 185, 202, 202, 237, 237, 243, 243]}, "dispersion_cm-1": {"(ζ, 0, 0)": {"ζ = 0": [0, 0, 0, 73, 89, 91, 95, 97, 98, 100, 103, 106, 129, 132, 136, 139, 143, 144, 161, 163, 166, 173, 189, 193, 196, 198, 210, 229, 247, 247], "ζ = 1/2*": [41, 42, 46, 60, 69, 76, 88, 90, 96, 98, 100, 102, 133, 136, 141, 144, 150, 152, 160, 161, 167, 171, 173, 187, 198, 211, 211, 231, 248, 255], "ζ = 1": [33, 34, 49, 70, 81, 86, 90, 90, 98, 98, 105, 113, 126, 131, 139, 139, 143, 144, 160, 161, 164, 168, 172, 188, 196, 205, 211, 241, 243, 245]}, "(0, ζ, 0)": {"ζ = 0": [0, 0, 0, 73, 89, 91, 95, 97, 98, 100, 103, 106, 129, 131, 136, 137, 139, 144, 161, 163, 163, 166, 189, 193, 194, 198, 210, 236, 247, 248], "ζ = 1/2*": [23, 25, 50, 59, 86, 89, 93, 94, 98, 98, 104, 111, 127, 131, 136, 138, 140, 146, 160, 162, 163, 167, 181, 188, 197, 201, 211, 238, 245, 246], "ζ = 1": [33, 34, 49, 70, 81, 86, 90, 90, 98, 98, 105, 113, 126, 131, 139, 139, 143, 144, 160, 161, 164, 168, 172, 188, 196, 205, 211, 241, 243, 245]}, "(0, 0, ζ)": {"ζ = 0": [0, 0, 0, 73, 89, 91, 95, 97, 98, 100, 103, 127, 129, 131, 132, 136, 139, 144, 161, 163, 163, 166, 173, 189, 193, 198, 229, 236, 241, 247], "ζ = 1/2*": [40, 45, 73, 74, 74, 76, 85, 91, 100, 109, 112, 114, 114, 122, 137, 146, 146, 147, 156, 160, 162, 163, 181, 182, 200, 201, 232, 237, 241, 242], "ζ = 1": [33, 34, 49, 70, 81, 86, 90, 90, 98, 98, 105, 113, 126, 131, 139, 139, 143, 144, 160, 161, 164, 168, 172, 188, 196, 205, 211, 241, 243, 245]}}, "density_of_states": {"bin_width_cm-1": 20, "percent_of_modes": [0, 3, 7, 9, 11, 11, 8, 13, 13, 7, 5, 5, 7]}, "mean_frequency_cm-1": 138, "mean_frequency_by_element_cm-1": {"Na": 138, "Co": 169, "Se": 123}, "debye_temperature_of_the_mean_frequency_K": 265, "widest_gap_cm-1": 0, "zero_point_energy_meV_per_atom": 25.7, "vibrational_free_energy_meV_per_atom": {"50 K": 25, "100 K": 20, "200 K": -4, "298 K": -38, "600 K": -188, "1000 K": -447}, "vibrational_entropy_J_per_K_mol_atoms": {"50 K": 5.2, "100 K": 14.8, "200 K": 29.1, "298 K": 38.4, "600 K": 55.5, "1000 K": 68.1}, "isochoric_heat_capacity_J_per_K_mol_atoms": {"50 K": 9.4, "100 K": 17.9, "200 K": 22.7, "298 K": 23.9, "600 K": 24.7, "1000 K": 24.8}, "isochoric_specific_heat_at_298_K_J_per_g_K": 0.455, "mean_on_site_force_constant_N_per_m": {"Na": 27, "Co": 118, "Se": 89}, "rms_displacement_along_one_axis_at_298_K_Å": {"Na": 0.164, "Co": 0.122, "Se": 0.131}, "rms_displacement_along_one_axis_at_0_K_Å": {"Na": 0.077, "Co": 0.049, "Se": 0.049}, "rms_displacement_by_axis_at_298_K_Å": {"Na": {"a": 0.167, "b": 0.155, "c": 0.169}, "Co": {"a": 0.12, "b": 0.129, "c": 0.116}, "Se": {"a": 0.142, "b": 0.132, "c": 0.12}}}, "ground_state": {"method": "r²SCAN", "program": "dft", "energy_above_hull_meV_per_atom": 0, "magnetic_order": "antiferromagnetic"}, "notes_on_the_results": {"notes": ["The zone's boundary is listed only where a wave doubles the cell. The softest mode there has 61% of its kinetic energy on Se, 24% on Co and 15% on Na, and moves the atoms mostly along c.", "The spectrum has no gap wider than 6 cm⁻¹.", "The forces are those of its calculated antiferromagnetic order at 0 K.", "The remaining notes are on the crystal's structure and ground state.", "Without a U, the gap in r²SCAN of a compound with moments on an open d shell can be several times too narrow."]}, "run_times": {"this_property": ["r²SCAN single point (10 atoms, 128 k-points, spin-polarised): 47 s on 4 vCPUs (AMD EPYC).", "r²SCAN single point, 41 runs (spin-polarised): from 18 s (10 atoms, 128 k-points) to 66 s (20 atoms, 64 k-points) on 16 vCPUs (AMD EPYC), summing to 30 min.", "PBEsol+U single point, 5 runs (10 atoms, spin-polarised): from 9 s (32 k-points, light settings) to 32 s (200 k-points) on 4 vCPUs (AMD EPYC), summing to 78 s.", "PBEsol+U search for the lowest filling of the orbitals, 2 runs (10 atoms, 16 k-points, spin-polarised, light settings): 8 to 19 s each on 4 vCPUs (AMD EPYC).", "PBEsol+U relaxation (10 atoms, 48 k-points, spin-polarised, 5 steps): 23 s on 4 vCPUs (AMD EPYC).", "PBEsol+U single point with band energies, 2 runs (10 atoms, 200 k-points, spin-polarised): 13 s (bands at 67 k-points) and 20 s (bands at 73 k-points) on 16 vCPUs (AMD EPYC).", "PBEsol+U single point with band energies (10 atoms, 200 k-points, bands at 17 k-points, spin-polarised): 27 s on 4 vCPUs (AMD EPYC).", "PBEsol+U DFPT permittivity and Born charges with their ground state (10 atoms, 72 k-points, further k-points of its own for the field's response, spin-polarised): 48 s on 16 vCPUs (AMD EPYC).", "phonopy, phonon spectrum and thermal properties from given force constants (10 atoms): 3 s on 4 vCPUs (AMD EPYC).", "phonopy, phonon density of states from given force constants (10 atoms): 2 s on 4 vCPUs (AMD EPYC).", "phonopy, phonon dispersion from given force constants (10 atoms): 2 s on 4 vCPUs (AMD EPYC).", "Together these used 8.7 vCPU-hours."]}}